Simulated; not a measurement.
{"formula": "SiO2", "space_group": "I-43m", "property": "lattice thermal conductivity", "of": {"temperature_K": 300}, "method": {"name": "the phonons' Boltzmann equation with three-phonon, four-phonon and isotope scattering, and wave-like tunnelling between branches, on forces from r²SCAN", "program": "The DFT code, and phono3py 4.13, with our own scripts for the force constants, the four-phonon rates and the isotopes' scattering", "known_error": "In our test of r²SCAN near 300 K on 44 crystals that are bonded in three dimensions, it lay typically 13% above single crystals' measured values and 50% above polycrystals', and one in ten was off by a factor of 2. Our first tests had four-phonon rates from the quartic constants alone. With this record's method, on r²SCAN's or r²SCAN+rVV10's forces from the DFT code, 68 crystals' conductivities near 300 K lay a median of 12% above their measured values, and missed them by a factor of 1.3 on average. Most of those have no molecular ion."}, "notes": ["The conductivity is a mean over directions, for the perfect lattice as it is at 0 K, whether or not that survives to this temperature.", "The force constants were fitted to the forces in 52 randomly displaced supercells, with Born charges found by perturbation theory with r²SCAN.", "The strongest bonds set the cubic forces' share, which says little of a loosely held atom.", "The carriers' medians are weighted by the heat that each mode carries, and that of the free path needn't be the product of the other two. These medians follow whichever modes still carry the heat, so more scattering can raise them.", "Branches are counted from the lowest at each wavevector.", "The phonons' mesh has 343 wavevectors, and a listed mode's share of the heat is that of all its equivalent wavevectors together. The modes nearest Γ also stand for the longer waves that the mesh misses, so their shares, and those of the lowest frequencies, depend on the mesh. The four-phonon rates are sampled at random, so the lifetime and share of a mode that is scattered mostly that way can be far off.", "Tunnelling between branches is in the conductivity, and is left out of the shares of the heat and of the medians.", "Wavevectors q are in the reciprocal axes of the conventional cell.", "The remaining notes are on the crystal's structure and ground state.", "The gap in r²SCAN is typically 20 to 30% too narrow, by our tests."], "caution": "The crystal's structure or ground state is in some doubt; see the notes after the results.", "values": {"conductivity_W_per_m_K": 3.0, "isotopically_pure_conductivity_W_per_m_K": 3.0, "conductivity_in_100_nm_grains_W_per_m_K": 2.6, "frequency_below_which_heat_is_carried_in_100_nm_grains_cm-1": {"50%": 165, "90%": 495}, "percent_of_heat_by_the_lowest_three_branches_in_100_nm_grains": 18, "lattice_thermal_diffusivity_mm2_per_s": 2.3, "isochoric_heat_capacity_MJ_per_m3_K": 1.31, "heat_carriers": {"median_free_path_nm": null, "median_speed_km_per_s": 3.8, "median_lifetime_ps": null, "percent_of_heat_capacity_that_carries_half_the_heat": null}, "frequency_below_which_heat_is_carried_cm-1": {"50%": 145, "90%": 417}, "percent_of_heat_by_frequency_cm-1": {"0 to 100": 34, "100 to 200": 31, "200 to 300": 19, "300 to 400": 6, "400 to 500": 2, "500 to 600": 5, "over 600": 3}, "percent_of_heat_by_branch": {"1": 4, "2": 21, "3": 4, "4": 7, "5": 4, "6": 2, "7 to 54": 58}, "modes_that_carry_the_most_heat": [{"branch": 2, "at": "q = (1/7, 1/7, 0)", "equivalent_wavevectors": 12, "frequency_cm-1": 32, "speed_km_per_s": 4.1, "lifetime_ps": null, "percent_of_heat": null}, {"branch": 3, "at": "q = (1/7, 1/7, 0)", "equivalent_wavevectors": 12, "frequency_cm-1": 40, "speed_km_per_s": 4.5, "lifetime_ps": null, "percent_of_heat": null}, {"branch": 1, "at": "q = (1/7, 1/7, 0)", "equivalent_wavevectors": 12, "frequency_cm-1": 26, "speed_km_per_s": 2.8, "lifetime_ps": null, "percent_of_heat": null}, {"branch": 9, "at": "q = (3/7, 2/7, 1/7)", "equivalent_wavevectors": 48, "frequency_cm-1": 172, "speed_km_per_s": 4.2, "lifetime_ps": null, "percent_of_heat": null}, {"branch": 2, "at": "q = (2/7, 1/7, 1/7)", "equivalent_wavevectors": 24, "frequency_cm-1": 48, "speed_km_per_s": 3.0, "lifetime_ps": null, "percent_of_heat": null}, {"branch": 4, "at": "q = (3/7, 3/7, 2/7)", "equivalent_wavevectors": 24, "frequency_cm-1": 100, "speed_km_per_s": 5.0, "lifetime_ps": null, "percent_of_heat": null}, {"branch": 9, "at": "q = (3/7, 3/7, 2/7)", "equivalent_wavevectors": 24, "frequency_cm-1": 167, "speed_km_per_s": 4.6, "lifetime_ps": null, "percent_of_heat": null}, {"branch": 9, "at": "q = (2/7, 1/7, 1/7)", "equivalent_wavevectors": 24, "frequency_cm-1": 142, "speed_km_per_s": 5.3, "lifetime_ps": null, "percent_of_heat": null}], "heat_capacity_weighted_anharmonic_linewidth_percent_of_frequency": 3.0, "cubic_forces_at_classical_thermal_displacements_percent_of_harmonic": 13, "four_phonon_percent_of_heat_carrying_phonons_scattering": 15, "tunnelling_percent_of_conductivity": 16}, "measured": ["Measured on SiO2 (amorphous, vitreous silica): thermal conductivity 1.4 W/(m K) (298 K).", "Measured on SiO2 (amorphous, fused quartz glass): thermal conductivity 1.4 W/(m K).", "Measured on SiO2 (amorphous, vitreous silica): thermal conductivity 1.38 W/(m K) (298 K)."], "structure": {"cell": {"a": 8.774}, "sites": [["Si", "12d", 0.25, 0.5, 0], ["O", "24g", 0.1452, 0.1452, 0.4597]], "relaxed_in": "r²SCAN", "starting_structure": "a calculated one from the Materials Project"}, "ground_state": {"method": "r²SCAN", "program": "dft", "energy_above_hull_meV_per_atom": 16, "magnetic_order": "none"}, "notes_on_the_results": {"notes": ["The isotopes' scattering is by Tamura's formula, with each atom's density of modes from our own sum over 18,518 wavevectors, in place of phono3py's widths.", "The four-phonon rates are our own sum of the golden rule. Beside the quartic constants, their amplitude has the cubic ones in second order, which cancel much of the quartic term where stiff bonds swing.", "Resonances, which the three-phonon rates already count, are subtracted from the four-phonon ones, and a rate that then falls below zero is set to zero.", "The conductivity may not be converged, since in the relaxation-time approximation it changes by 14% between a coarser mesh of phonons and this one.", "In a piezoelectric crystal single modes' lifetimes are sensitive to the dynamical quadrupoles, which are left out. So the listed modes have no lifetimes or shares of the heat, and only the speed is given for the carriers.", "The conductivity would be 19% higher without four-phonon scattering, and 1% higher in the relaxation-time approximation.", "Our own correction for the longest sound waves, which phono3py's mesh samples poorly, gives 8% of the conductivity.", "The grains' walls are taken to scatter every phonon. The conductivity in grains includes 0.49 W/(m K) of tunnelling, which was calculated again with the walls' scattering added to the modes' widths.", "Tunnelling isn't calculated again for the mean values without four-phonon scattering and with one isotope of each element, but is held at 0.49 W/(m K).", "By the fitted force constants, the lowest optical mode at Γ is 89 cm⁻¹, with 68% of its kinetic energy on O and 32% on Si; and the lowest mode of the waves that double the cell, at N, is 54 cm⁻¹, moving the atoms mostly across the wavevector, with 76% of its kinetic energy on O and 24% on Si. A mode can be low because its atoms are heavy, so these shares needn't show which atom is held most loosely.", "A separate calculation of its harmonic spectrum, by frozen waves, found no imaginary mode at its own wavevectors.", "The remaining notes are on the crystal's structure and ground state.", "The crystal lies 16 meV per atom above another structure of this formula, a measured one (COD 9005017) in space group P3_221."]}, "run_times": {"this_property": ["Drawing of randomly displaced supercells: 2 s on 4 vCPUs (AMD EPYC).", "r²SCAN single point, 34 runs: from 5 s (90 atoms, 2 k-points) to 19 s (90 atoms, 2×2×2 k-mesh) on 16 vCPUs (AMD EPYC), summing to 5.5 min.", "r²SCAN single point, 22 runs: from 13 s (72 atoms, 1 k-point) to 26 s (54 atoms, 4 k-points) on 4 vCPUs, summing to 8.2 min.", "r²SCAN DFPT permittivity and Born charges with their ground state (18 atoms, 3×3×3 k-mesh, further k-points of its own for the field's response): 9 s on 16 vCPUs (AMD EPYC).", "phono3py and our own script, phonon Boltzmann transport with three-phonon scattering and randomly sampled four-phonon processes, after a fit of force constants to given forces (18 atoms, 343 three-phonon q-points): 5.6 min on 16 vCPUs (AMD EPYC).", "Together these used 3.5 vCPU-hours."]}}